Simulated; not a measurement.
{"formula": "TaNbBeB", "space_group": "Amm2", "property": "optical response and colour of a metal", "method": {"name": "r²SCAN", "program": "dft", "known_error": "In our tests on 21 metals, its reflectance near 633 nm missed the measured one by 4 percentage points in the median, but by 19 to 28 in copper, TiN and AuAl₂, and in an earlier test by 38 in VN."}, "notes": ["The spectrum is that of independent particles, without local fields or spin–orbit coupling. The free electrons' damping isn't calculated, but taken as 0.1 eV. The transitions between bands are smeared by 0.1 eV, and their lifetimes, which would smooth peaks and dips, are left out.", "A reflectance is a flat surface's at normal incidence, and the colour is that of its mirror reflection in daylight. They and ε are means over polarisations. The film is free-standing and has that mean ε, and the sunlight is AM1.5G. The sphere is far smaller than the wavelength, and a value for a range is a mean over photon energy.", "The lowest plasmon is taken as the first energy at which ε₁ rises through zero with an ε₂ under 2, or under 5 if that zero is sharp. The strongest peak of energy loss can lie far higher. Over 8 eV ε₁ often grazes zero, so the plasmon can be many eV wide, and another zero could have counted. Its energy hasn't been tested against measurement."], "structure": {"cell": {"a": 3.266, "b": 3.325, "c": 8.925}, "sites": [["Ta", "2a", 0, 0, 0], ["Nb", "2b", 0.5, 0, 0.2921], ["Be", "2a", 0, 0, 0.7071], ["B", "2b", 0.5, 0, 0.5792]], "relaxed_in": "r²SCAN", "starting_structure": "a calculated one from the Alexandria database"}, "values": {"unscreened_plasma_energy_of_free_electrons_eV": 4.86, "least_unscreened_plasma_energy_over_polarisations_eV": 3.96, "polarisation_of_plasmon_and_onset": "along a", "lowest_plasmon_eV": 8.02, "interband_onset_eV": null, "reflectance_percent": {"450 nm": 45, "550 nm": 49, "633 nm": 51, "650 nm": 50}, "permittivity_at_633_nm": {"ε1": 5.9, "ε2": 20}, "interband_ε2": {"0.5 eV": 43, "0.75 eV": 19, "1 eV": 15, "1.25 eV": 18, "1.5 eV": 19, "2 eV": 20, "3 eV": 15, "5 eV": 14}, "colour_CIELAB": {"L*": 76, "a*": 0, "b*": 4, "C*": 4}, "sunlight_absorbed_by_an_opaque_piece_percent": 47, "daylight_through_a_10_nm_film_percent": 24, "width_of_hyperbolic_range_eV": 0.0, "absorption_of_a_small_sphere_in_water_um2_per_um3": {"400 to 700 nm": 13, "700 to 1350 nm": 6.0}, "mean_interband_ε2_from_800_to_2500_nm": 21}, "ground_state": {"method": "r²SCAN", "program": "dft", "energy_above_hull_meV_per_atom": 0, "magnetic_order": "none"}, "notes_on_the_results": {"notes": ["The free electrons' plasma energy is 4.86 eV (6.1 along a, 4.2 along b and 4.0 along c). The plasmon is given for light polarised along a, where the crystal conducts best. That polarisation's ε₁ first rises through zero at 1.50 eV, but with an ε₂ of 17 that is too damped to count as a plasmon. The lowest zero that is sharp, or has little loss, is the plasmon at 8.02 eV.", "Up to 8 eV, the mean ε₂ of the transitions between bands has a local peak of 20 at 1.7 eV. For light polarised along a, the ε₂ of the transitions between bands is already over 1 at 0.3 eV, the lowest energy that is looked at, so no onset is given. A clear window, in which it stays under 1 just above the plasmon, is looked for only where the plasmon lies under 5 eV.", "At 633 nm, depending on the polarisation, it reflects 50% along a, 52% along b and 50% along c, a contrast of 2 points.", "The absorption of a small sphere of it in water has no strong, clear peak between 0.5 and 5 eV, but rises to 34 μm² per μm³ by 5 eV. The sphere's plasmon needs ε₁ near −3.5 and a small ε₂.", "From 0.90 eV to 1.50 eV, ε₁ is negative for one polarisation and positive for another, and that is the widest of several such stretches. But to count as hyperbolic it has to be larger in size than ε₂ in both, and no such range is 0.05 eV wide. Within that stretch it comes nearest at 1.20 eV, where ε is −8.5 + 15i along a, 11 + 20i along b and 7.8 + 23i along c."]}, "run_times": {"this_property": ["r²SCAN single point with independent-particle optics (4 atoms, 1,200 k-points, 600-point k-mesh for the optics, 43 bands, k·p interpolation between the k-points): 27 s on 4 vCPUs (AMD EPYC)."]}}